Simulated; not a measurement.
{"formula": "NaEuCu2F8", "space_group": "I422", "property": "effective masses", "method": {"name": "r²SCAN without spin–orbit coupling or phonons, as the bare bands' conductivity masses, averaged over each edge's carriers at 300 K", "program": "The DFT code and BoltzTraP2 26.3.1"}, "notes": ["A carrier's mass is the harmonic mean over directions.", "The distance to the next band is the least at one k-point, among the states within 0.1 eV of the edge.", "A density-of-states mass is that of one band with both spins which would hold as many carriers.", "Spin–orbit coupling on its heavy atoms can change the masses markedly.", "The moments are held in their order, which a real crystal may have lost at 300 K. Another order, even of nearly the same energy, can halve or double a heavy mass.", "Values are capped at 50 mₑ. A heavier mass is only rough, and the interpolation's noise can make it far too light.", "Coordinates of k are in the reciprocal axes of the conventional cell.", "The remaining notes are on the crystal's structure and ground state.", "r²SCAN puts Eu's filled 4f levels too high, which narrows the gap of a compound of divalent Eu or closes it, and its volume can be 5% too small. It also binds trivalent Eu too weakly, by about 0.6 eV for each Eu atom beyond its usual error, in our test against measurement.", "Beside the open 4f shell of trivalent Ce, Eu or Yb, the gap in r²SCAN usually opens at the 4f levels, and was 4 to 8 times too narrow in our tests on five oxides.", "r²SCAN can choose the wrong magnetic order, or give one to a crystal that really has none."], "caution": "Some of these results are doubtful; see the notes after them.", "structure": {"cell": {"a": 5.397, "c": 10.355}, "sites": [["Na", "2a", 0, 0, 0], ["Eu", "2b", 0, 0, 0.5], ["Cu", "4d", 0, 0.5, 0.25], ["F", "16k", 0.1728, 0.3157, 0.6236]], "relaxed_in": "r²SCAN", "starting_structure": "a calculated one from the Materials Project"}, "values": {"electron_mass_mₑ": 46, "electron_masses_by_direction_mₑ": {"in the ab plane": 33, "along c": "over 50"}, "electron_density_of_states_mass_mₑ": 13, "effective_density_of_conduction_states_at_300_K_per_cm3": 1.2e+21, "conduction_bottom_at": "zone-boundary point k = (0, 0, 1)", "distance_to_the_next_conduction_band_of_its_spin_eV": 4.71, "distance_to_the_conduction_bottom_of_the_other_spin_eV": 1.52, "hole_mass_mₑ": 24, "hole_masses_by_direction_mₑ": {"in the ab plane": 19, "along c": "over 50"}, "hole_density_of_states_mass_mₑ": 9.4, "effective_density_of_valence_states_at_300_K_per_cm3": 7.2e+20, "valence_top_at": "zone-boundary point k = (0, 0, 1)", "distance_to_the_next_valence_band_of_its_spin_eV": 0.0, "distance_to_the_valence_top_of_the_other_spin_eV": 0.12}, "ground_state": {"method": "r²SCAN", "program": "dft", "energy_above_hull_meV_per_atom": 0, "magnetic_order": "ferromagnetic"}, "notes_on_the_results": {"notes": ["Electrons, whose edge lies at the zone-boundary point k = (0, 0, 1): 32.9 mₑ in the ab plane and 220 along c, with a harmonic mean of 45.9. Their density-of-states mass, that of one band with both spins which would hold as many carriers as all their valleys do, is 13.3 mₑ. At the edge's own wavevector, the next band of its spin lies 6.15 eV higher. Among the states within 0.1 eV of the edge, that vertical distance falls to about 4.71 eV. The other spin's edge lies about 1.52 eV higher.", "Holes, whose edge lies at the zone-boundary point k = (0, 0, 1): 18.8 mₑ in the ab plane and 53 along c, with a harmonic mean of 24.0. Their density-of-states mass, that of one band with both spins which would hold as many carriers as all their valleys do, is 9.38 mₑ. At the edge's own wavevector, the next band of its spin lies 0.12 eV lower. Among the states within 0.1 eV of the edge, that vertical distance falls to zero. The other spin's edge lies about 0.12 eV lower.", "HSE06 puts the valence top in the other spin, so the holes' masses may differ from these.", "The gap of these bands, 0.61 eV, is well under HSE06's, 4.10, but HSE06 can overstate the gaps of such compounds, so either may be the nearer.", "The remaining notes are on the crystal's structure and ground state.", "Its Eu has a moment of about 6 μB, which marks it as trivalent, or nearly so. The real trivalent ion has no moment in its ground state, since its orbital moment, which is left out here, cancels its spin. r²SCAN also puts its one empty majority-spin 4f level at or just above the Fermi level, which closes any real gap or makes it far too narrow."], "on_the_method": {"known_error": "We have no test on magnets or on bands as narrow as its electrons' and holes', whose masses depend strongly on the functional, and whose real carriers often hop as small polarons."}}, "run_times": {"this_property": ["r²SCAN single point with band energies, 4 runs (12 atoms, 256 k-points, spin-polarised): from 12 s (bands at 46 k-points) to 33 s (bands at 320 k-points) on 16 vCPUs, summing to 87 s.", "BoltzTraP2, band interpolation and Boltzmann transport (12 atoms, 8 bands, 87 irreducible k-points): 6 s on 4 vCPUs (AMD EPYC).", "Together these used 24 vCPU-minutes."]}}